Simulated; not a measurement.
{"formula": "LaScAl4", "space_group": "R-3m", "property": "plasma frequency and Fermi velocity", "method": {"name": "r²SCAN", "program": "The DFT code and BoltzTraP2 26.3.1", "known_error": "In our tests on 28 metals, its plasma frequencies missed the measured ones by 13% in the median and were mostly too high, most of all in the magnets Fe and FeSn, at 1.7 and 2.6 times the measured."}, "notes": ["BoltzTraP2 interpolated the bands from 266 irreducible k-points. The sums over the Fermi surface are at 300 K, without spin–orbit coupling. The plasma frequency is Drude's, unscreened. All electrons are taken to have one mean free path λ, which isn't calculated. Correlations that make electrons heavier are left out."], "values": {"plasma_frequency_eV": 2.85, "rms_fermi_velocity_1e5_m_per_s": 3.07, "resistivity_times_mean_free_path_1e-16_ohm_m2": 20.6, "lowest_plasma_frequency_eV": 2.84, "highest_plasma_frequency_eV": 2.87, "resistivity_times_mean_free_path_along_best_axis_1e-16_ohm_m2": 19.1, "resistivity_times_mean_free_path_along_worst_axis_1e-16_ohm_m2": 21.5}, "structure": {"cell": {"a": 5.547, "c": 27.554}, "sites": [["La", "6c", 0, 0, 0.0628], ["Sc", "6c", 0, 0, 0.4411], ["Al", "6c", 0, 0, 0.2487], ["Al", "9d", 0.5, 0, 0.5], ["Al", "9e", 0.5, 0, 0]], "relaxed_in": "r²SCAN", "starting_structure": "a calculated one, made by putting other elements into a structure from the Materials Project or the Crystallography Open Database and relaxing it with the learned potential PET-OMat"}, "ground_state": {"method": "r²SCAN", "program": "dft", "energy_above_hull_meV_per_atom": 54, "magnetic_order": "none"}, "notes_on_the_results": {"notes": ["The plasma frequency is 2.84 eV in the ab plane and 2.87 along c, with a root mean square of 2.85. On their own k-mesh, these sums have 0.67 states per eV and atom at the Fermi level.", "The resistivity times λ is 21.5 × 10⁻¹⁶ Ω m² in the ab plane and 19.1 along c, with a harmonic mean of 20.6."]}, "run_times": {"this_property": ["r²SCAN single point with band energies (12 atoms, 196 k-points, bands at 42 k-points): 14 s on 4 vCPUs (AMD EPYC).", "r²SCAN single point with band energies, 4 runs (12 atoms, 196 k-points): from 8 s (bands at 98 k-points) to 13 s (bands at 320 k-points) on 16 vCPUs (AMD EPYC), summing to 44 s.", "BoltzTraP2, band interpolation and Boltzmann transport, 3 runs (12 atoms, 7 bands): from 2 s (42 irreducible k-points) to 3 s (266 irreducible k-points) on 4 vCPUs (AMD EPYC), summing to 8 s.", "Together these used 13 vCPU-minutes."]}}